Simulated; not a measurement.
{"formula": "C16H14Br2S2", "space_group": "P1", "property": "relaxed structure and formation energy", "method": {"name": "r²SCAN+rVV10", "program": "dft", "known_error": "On molecular and organic crystals with hydrogen in our tests, none with a Hubbard U, it put 14 formation energies 0.1 eV per atom below their measured enthalpies, and made volumes 5% too small, on average. Its competing phases and elements may have used any of our builds. Put on one zero, their energies agreed within 0.13 meV per atom in nine of ten, but about one magnetic run in fifty ended in another state."}, "notes": ["The hull is built from a list of measured and predicted phases of these elements, in the same method. Most of those were relaxed by a learned potential and then loosely by DFT, which in a few left the potential's cell as it was.", "The formation energy leaves out zero-point energy, which matters with so much hydrogen.", "The cohesive energy is relative to free atoms, and not to free molecules.", "An organic compound can lie far above the hull and still keep, since its bonds change only over high barriers.", "The groups are judged by their atoms' distances, and leave out bonds to metals.", "A label such as C1 counts that element's sites, in the structure's order.", "The formation energy is relative to graphite, H₂ molecules, orthorhombic S₈ and solid Br₂.", "Our list of phases has no other structure of this formula, so none was compared.", "In a crystal of molecules, the gap in r²SCAN+rVV10 was typically 35 to 45% narrower than by G₀W₀ in our tests."], "values": {"formation_energy_eV_per_atom": 0.004, "energy_above_hull_meV_per_atom": 154, "cohesive_energy_eV_per_atom": 4.85, "band_gap_eV": 3.19, "gap_is_direct": false, "least_direct_gap_eV": 3.24, "density_g_per_cm3": 1.9, "volume_Å3_per_atom": 11.04, "magnetic_order": "none", "covalent_groups_of_non_metals_per_formula_unit": {"C16H14Br2S2": 1}, "dimensions_of_bonding": 0, "is_polar": true, "nearest_neighbours_Å": {"C–H": 1.08, "C–C": 1.38, "C–S": 1.82, "C–Br": 1.9}, "neighbours": {"C1, C8, C12, C16, C18, C26, C27 and C32": "3 C at 1.39 to 1.51 Å", "C2, C4, C5, C6, C7, C10, C13, C14, C17, C21, C22 and C25": "1 H at 1.08 to 1.09 Å and 2 C at 1.38 to 1.40 Å (C–C–C 120 to 121°)", "C3, C9, C11, C15, C20, C23, C29 and C30": "2 H at 1.09 to 1.10 Å (106 to 108° apart), 1 C at 1.49 to 1.51 Å and 1 S at 1.82 to 1.84 Å (C–C–S 113 to 117°)", "C19, C24, C28 and C31": "2 C at 1.38 to 1.40 Å (122 to 123° apart) and 1 Br at 1.90 to 1.91 Å", "H1, H2, H3, H4, H5, H6, H7, H8, H9, H10, H11, H12, H13, H14, H15, H16, H17, H18, H19, H20, H21, H22, H23, H24, H25, H26, H27 and H28": "1 C at 1.08 to 1.10 Å", "S1, S2, S3 and S4": "2 C at 1.82 to 1.84 Å (102 to 105° apart)", "Br1, Br2, Br3 and Br4": "1 C at 1.90 to 1.91 Å"}, "lowest_mixture_of_other_formulas": [{"formula": "C", "share_of_atoms": 0.412}, {"formula": "CH4", "space_group": "I-43m", "share_of_atoms": 0.294, "formation_energy_eV_per_atom": -0.258, "structure_is_from": "the Materials Project"}, {"formula": "H3SBr", "space_group": "R3m", "share_of_atoms": 0.294, "formation_energy_eV_per_atom": -0.253, "structure_is_from": "OQMD"}], "energy_above_that_mixture_meV_per_atom": 154}, "structure": {"cell": {"a": 6.755, "b": 9.823, "c": 12.039, "alpha": 91.77, "beta": 104.2, "gamma": 103.34}, "sites": [["C", "1a", 0, 0, 0], ["C", "1a", 0.0042, 0.7864, 0.6223], ["C", "1a", 0.01, 0.9874, 0.4995], ["C", "1a", 0.0166, 0.1105, 0.9302], ["C", "1a", 0.0959, 0.0283, 0.1177], ["C", "1a", 0.1116, 0.2476, 0.978], ["C", "1a", 0.1901, 0.1654, 0.1654], ["C", "1a", 0.1915, 0.2775, 0.0966], ["C", "1a", 0.2657, 0.4495, 0.5685], ["C", "1a", 0.2695, 0.6484, 0.4421], ["C", "1a", 0.2751, 0.4262, 0.1523], ["C", "1a", 0.3268, 0.6019, 0.5508], ["C", "1a", 0.35, 0.786, 0.4225], ["C", "1a", 0.4559, 0.6987, 0.6414], ["C", "1a", 0.472, 0.9297, 0.9222], ["C", "1a", 0.4917, 0.8803, 0.5114], ["C", "1a", 0.5371, 0.8362, 0.6216], ["C", "1a", 0.5533, 0.079, 0.9765], ["C", "1a", 0.5578, 0.1953, 0.9126], ["C", "1a", 0.5968, 0.0244, 0.4863], ["C", "1a", 0.6327, 0.1075, 0.095], ["C", "1a", 0.6536, 0.3311, 0.9616], ["C", "1a", 0.6705, 0.4085, 0.5772], ["C", "1a", 0.726, 0.2435, 0.1445], ["C", "1a", 0.7329, 0.5981, 0.445], ["C", "1a", 0.7489, 0.3581, 0.0793], ["C", "1a", 0.7794, 0.5526, 0.5545], ["C", "1a", 0.8152, 0.7351, 0.4257], ["C", "1a", 0.8698, 0.8565, 0.9499], ["C", "1a", 0.8771, 0.5024, 0.1277], ["C", "1a", 0.9253, 0.6484, 0.6409], ["C", "1a", 0.9448, 0.8344, 0.5143], ["H", "1a", 0.0876, 0.943, 0.1729], ["H", "1a", 0.1086, 0.8601, 0.6929], ["H", "1a", 0.0986, 0.4024, 0.5299], ["H", "1a", 0.1147, 0.3329, 0.9228], ["H", "1a", 0.175, 0.0315, 0.5443], ["H", "1a", 0.1679, 0.5742, 0.3711], ["H", "1a", 0.2573, 0.1869, 0.2577], ["H", "1a", 0.2888, 0.4278, 0.2447], ["H", "1a", 0.2994, 0.4323, 0.6597], ["H", "1a", 0.3101, 0.8182, 0.336], ["H", "1a", 0.3121, 0.8855, 0.93], ["H", "1a", 0.4328, 0.4723, 0.1419], ["H", "1a", 0.4633, 0.9258, 0.8305], ["H", "1a", 0.4982, 0.665, 0.7274], ["H", "1a", 0.5204, 0.1035, 0.5106], ["H", "1a", 0.584, 0.0275, 0.3942], ["H", "1a", 0.6292, 0.0207, 0.1484], ["H", "1a", 0.6474, 0.9093, 0.6907], ["H", "1a", 0.6218, 0.5261, 0.3757], ["H", "1a", 0.6636, 0.4176, 0.9077], ["H", "1a", 0.6795, 0.4043, 0.6687], ["H", "1a", 0.7486, 0.3295, 0.5544], ["H", "1a", 0.797, 0.5816, 0.0905], ["H", "1a", 0.8411, 0.8453, 0.8563], ["H", "1a", 0.9017, 0.5165, 0.2207], ["H", "1a", 0.9471, 0.7745, 0.9836], ["H", "1a", 0.9488, 0.0902, 0.8377], ["H", "1a", 0.9891, 1.007, 0.4092], ["S", "1a", 0.1309, 0.5542, 0.092], ["S", "1a", 0.3965, 0.3427, 0.4976], ["S", "1a", 0.616, 0.8039, 0.9862], ["S", "1a", 0.8715, 0.0934, 0.5651], ["Br", "1a", 0.0176, 0.5927, 0.7917], ["Br", "1a", 0.4363, 0.1727, 0.7508], ["Br", "1a", 0.736, 0.7838, 0.2719], ["Br", "1a", 0.8318, 0.2657, 0.3079]], "relaxed_in": "r²SCAN+rVV10", "before_relaxation": {"source": "a measured one from the Crystallography Open Database", "space_group": "P1", "cell": {"a": 6.812, "b": 9.889, "c": 12.251, "alpha": 91.29, "beta": 105.06, "gamma": 103.46}, "sites": [["C", "1a", 0, 0, 0], ["C", "1a", 0.0016, 0.7837, 0.6183], ["C", "1a", 0.0074, 0.9855, 0.4967], ["C", "1a", 0.018, 0.1107, 0.9297], ["C", "1a", 0.0934, 0.0297, 0.1163], ["C", "1a", 0.1139, 0.2479, 0.9764], ["C", "1a", 0.1874, 0.1676, 0.1626], ["C", "1a", 0.192, 0.2774, 0.0935], ["C", "1a", 0.2682, 0.4462, 0.565], ["C", "1a", 0.2708, 0.6455, 0.4408], ["C", "1a", 0.2769, 0.4261, 0.1464], ["C", "1a", 0.3279, 0.5986, 0.5478], ["C", "1a", 0.351, 0.7838, 0.4214], ["C", "1a", 0.4562, 0.6952, 0.6376], ["C", "1a", 0.4739, 0.9265, 0.9209], ["C", "1a", 0.491, 0.8765, 0.5091], ["C", "1a", 0.5372, 0.8336, 0.6168], ["C", "1a", 0.5546, 0.0786, 0.9748], ["C", "1a", 0.5587, 0.1911, 0.9114], ["C", "1a", 0.596, 0.0215, 0.4845], ["C", "1a", 0.6311, 0.1058, 0.093], ["C", "1a", 0.6574, 0.3267, 0.959], ["C", "1a", 0.6723, 0.4072, 0.5745], ["C", "1a", 0.7234, 0.2404, 0.1399], ["C", "1a", 0.7332, 0.5961, 0.4436], ["C", "1a", 0.7495, 0.3531, 0.0749], ["C", "1a", 0.7796, 0.5511, 0.5515], ["C", "1a", 0.8147, 0.7329, 0.4243], ["C", "1a", 0.8681, 0.8561, 0.9484], ["C", "1a", 0.8776, 0.4977, 0.1231], ["C", "1a", 0.924, 0.6471, 0.6372], ["C", "1a", 0.9432, 0.8312, 0.512], ["H", "1a", 0.0933, 0.9558, 0.1645], ["H", "1a", 0.0968, 0.8463, 0.6793], ["H", "1a", 0.1143, 0.4108, 0.535], ["H", "1a", 0.1257, 0.3214, 0.928], ["H", "1a", 0.1605, 0.0204, 0.5305], ["H", "1a", 0.1758, 0.5827, 0.3799], ["H", "1a", 0.2488, 0.1863, 0.2421], ["H", "1a", 0.2855, 0.426, 0.2283], ["H", "1a", 0.3056, 0.435, 0.6474], ["H", "1a", 0.3092, 0.8142, 0.3479], ["H", "1a", 0.3264, 0.8921, 0.923], ["H", "1a", 0.4216, 0.4598, 0.1397], ["H", "1a", 0.4742, 0.9265, 0.8402], ["H", "1a", 0.4886, 0.6676, 0.7127], ["H", "1a", 0.5164, 0.0874, 0.5017], ["H", "1a", 0.5852, 0.0202, 0.4023], ["H", "1a", 0.6192, 0.0314, 0.1404], ["H", "1a", 0.6254, 0.8985, 0.6782], ["H", "1a", 0.6441, 0.5322, 0.3817], ["H", "1a", 0.6618, 0.4017, 0.9118], ["H", "1a", 0.682, 0.4077, 0.6565], ["H", "1a", 0.751, 0.3407, 0.5572], ["H", "1a", 0.7924, 0.5652, 0.0962], ["H", "1a", 0.8378, 0.854, 0.8648], ["H", "1a", 0.9079, 0.5024, 0.2069], ["H", "1a", 0.9506, 0.7867, 0.9735], ["H", "1a", 0.9645, 0.0917, 0.8498], ["H", "1a", 0.9772, 0.9983, 0.4146], ["S", "1a", 0.1252, 0.5513, 0.0857], ["S", "1a", 0.397, 0.3416, 0.4955], ["S", "1a", 0.6194, 0.8044, 0.9862], ["S", "1a", 0.8707, 0.0886, 0.5624], ["Br", "1a", 0.0144, 0.593, 0.7873], ["Br", "1a", 0.4418, 0.1697, 0.7512], ["Br", "1a", 0.7362, 0.7799, 0.2718], ["Br", "1a", 0.8262, 0.2628, 0.3019]]}}, "measured": ["Measured at 123 K: a = 6.812 Å, b = 9.889 Å, c = 12.251 Å, α = 91.29°, β = 105.06° and γ = 103.46° (Tanaka et al., Organic letters, 2007; COD 1505617). The relaxed volume is 2.8% smaller. In the measured cell, the relaxed fractional coordinates put every atom but H within 0.05 Å of its measured place, and every H within 0.20 Å. A measured place of H is often rough, above all where it was found with X-rays, which hardly see H and put it too near the atom that it is bonded to."], "notes_on_the_results": {"notes": ["DFT reaches this structure both by itself and after a learned potential has taken the relaxation's first steps. No distortion of lower symmetry was looked for, except any that an order of spins or orbitals brings, so the crystal may be unstable against one.", "The strongest bonds, judged by their lengths, form separate C₁₆H₁₄S₂Br₂ groups, and the shortest contact between those is H–H at 2.17 Å. Between atoms other than H it is C–C at 3.28 Å.", "No moments survive from a start with parallel spins.", "The band gap is indirect, from a point near k = (−0.38, 0.11, 0.07) to Γ. The least direct gap lies at a point near k = (0.15, −0.11, 0.05). Here k is in the reciprocal axes of the conventional cell."]}, "run_times": {"relaxation_and_ground_state": ["The learned potential PET-MAD, first guess at the structure, which DFT may not use (68 atoms): 2.2 min on 4 vCPUs (AMD EPYC).", "r²SCAN+rVV10 single point, 2 runs (68 atoms, spin-polarised): 45 s (12 k-points) and 47 s (16 k-points) on 16 vCPUs (Intel Xeon).", "r²SCAN+rVV10 relaxation, 5 runs (68 atoms): from 29 s (12 k-points, 8 steps) to 90 s (60 k-points, 2 steps) on 16 vCPUs, summing to 4.0 min.", "r²SCAN+rVV10 single point with band energies, 3 runs (68 atoms, 16 k-points): from 21 s (bands at 30 k-points) to 44 s (bands at 67 k-points) on 16 vCPUs (AMD EPYC), summing to 92 s.", "Together these used 2.0 vCPU-hours."]}}